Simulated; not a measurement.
{"step": "SiCl4* → SiCl3* + Cl*", "covered_by": "Nb*, 26 in the cell, or 16.9 a nm²", "face": "NbSi₂(10-12)", "about": "Part of a network of reactions for the thermal atomic layer deposition of NbSi2 on itself. The slab was cut from the crystal at rev-vdW-DF2's lattice (a = 4.810, c = 6.607 Å), and is 7.6 Å thick, with its lowest 52% of atoms held and Si outermost. In rev-vdW-DF2 it had the lowest surface energy, by only 1 to 3%, of 24 endings of 6 low-index faces that aren't polar, each in its smallest cell, at chemical potentials midway between those of the film's equilibria with its two neighbouring solids. In rev-vdW-DF2's tests of this slab with Cl, CO and an adatom, a finer k-mesh than the energies' moved an energy of adsorption by up to 0.006 eV (0.5%), a wider cell (where the site was the same) by 0.01 eV (1.0%), and more held layers by 0.03 eV (2.5%), where the percentages are of those energies' mean size.", "method": "Plane-wave PAW DFT in our DFT code. rev-vdW-DF2 made the structures and vibrations, from starts that learned potentials proposed, and r²SCAN+rVV10, optB88-vdW and RPBE are single points on those structures. optB88-vdW is close kin to rev-vdW-DF2, so their agreement shows little. RPBE has no dispersion, so it binds large fragments too weakly, to the slab and to each other. A star marks what is adsorbed. Energies are electronic, with no zero-point energy unless they say so. PET-MAD ran with D3 dispersion. The slab is Nb27Si60, with its lowest 45 atoms held, in a cell of 1.53 nm² by 30 Å, with a dipole correction. Its k-mesh is 2×2 shifted for structures and 3×3 shifted for energies, which are extrapolated from a Gaussian smearing of 0.2 eV. Each energy had a search for lower electronic states. rev-vdW-DF2's also tested for a magnet, and the other methods have spin only where it found one. In a bond or a structure the slab's atoms are marked (s) and the layer's (l), and z is from the slab's highest atom under the layer alone. Atoms count as bonded within 1.22 times the sum of their covalent radii plus 0.1 Å, and hollows of different stacking aren't told apart. Wavenumbers are with the slab held still, so by the reduced mass the stretch of a bond to one of its atoms is too low, by up to about half where that atom is much the lighter. The layer is held still too, so the stretch of a heavy atom's bond to one of its light atoms can be several times too low. The layer serves as the surface. Its atoms stay near their places in the lowest arrangement found in which all touch the slab, and none of the slab's moves by over about 1.8 Å. Each energy is taken against that layer alone. Whatever the equation names is added to the whole layer. Whether such a layer would form, or last at a process's temperature, isn't tested here. Each reactant and product is at its lowest found, in a cell of its own with the whole layer. But SiCl4* was sought by landing the free molecule, so a lower form may lie behind a barrier. A path may pass through such a form, and the values still count from the given one.", "the_layer_alone_in_rev-vdW-DF2": {"copies_by_their_bonds": {"Nb to 1 Si": 9, "Nb to 1 Nb and 2 Si": 4, "Nb to 2 Nb and 5 Si": 3, "Nb to 1 Nb and 3 Si": 3, "Nb to 3 Nb and 4 Si": 3, "Nb to 2 Nb and 3 Si": 2, "Nb to 1 Nb and 1 Si": 1, "Nb to 2 Nb and 4 Si": 1}, "contacts_of_bonding_length_between_copies": {"Nb–Nb": 82}, "it_rebuilds_the_face": "It moves atoms of the slab by up to about 1.8 Å."}, "search": "The learned potential PET-MAD began 18 scans and 40 guesses with the bonds half made, and refined the lowest. DFT tried 2 of its lowest paths, and a lower one may exist. Moves between sites are taken to be faster than the step.", "known_errors": ["Against 15 barriers of small molecules on Ru, Rh, Ir and NiAl, derived from measurements (three are those of functionals that match molecular beams, one of them RPBE), the mean absolute error was 0.41 eV (46% of the mean size) in rev-vdW-DF2, 0.50 (55%) in r²SCAN+rVV10, 0.35 (39%) in optB88-vdW and 0.16 (18%) in RPBE. On average rev-vdW-DF2 put the 7 from the gas 0.56 eV (77%) too low, the 5 splittings on the surface 0.29 eV (31%) too low and the 3 recombinations 0.28 eV (22%) too high. In rev-vdW-DF2, 29 differences between them of over 0.2 eV (0.87 on average) were 58% off, and 86% had the right sign. So rev-vdW-DF2 missed our pass mark (0.2 eV and 25%, with differences under 50% off and 85% right in sign). RPBE met it. Trends between faces are barely tested. No measured case had a halogen, a precursor or a large ligand, or was on Mo or a silicide.", "That check is of clean faces. Among spectators only two values were checked, water's binding among O on Ru and CO's barrier to burning among O on Rh (with 0.44 of a layer, against the measured 0.5), and the mean absolute error was 0.18 eV (20% of the mean size) in rev-vdW-DF2, 0.33 (37%) in r²SCAN+rVV10, 0.18 (21%) in optB88-vdW and 0.27 (30%) in RPBE. These are too few for a pass.", "A lower arrangement may exist. A fragment that is no step's reactant has seldom had such a start.", "Of 161 random states and tops on covered faces, a search twice as long from another seed found one lower by over 0.1 eV for 29 (18%), by 1.12 eV at most, and only a higher one for 25. It found one for 1 of the 2 that had none.", "In 14 random cases with no spin in the narrower cells, VASP's r²SCAN+rVV10 gave the saddles' heights over their two ends within 0.008 eV of this program's on average (1.0% of their mean size), and 0.04 eV at worst."], "outcome": "On the lowest proposed path DFT couldn't converge this step's saddle, so the barrier is only an estimate, which may be too high or too low. The top is no stationary point: DFT relaxed it with its reacting coordinates held where PET-MAD's path was highest, and with springs on any other bond within the adsorbate that was about to part. ", "top_above_the_free_molecule_eV": {"clean": {"rev-vdW-DF2": 0.04, "r²SCAN+rVV10": 0.12, "optB88-vdW": -0.02, "RPBE": 0.98}}, "in_rev-vdW-DF2": {"apart": {"Cl*": "Cl to 2 Nb"}, "at_the_top": {"bonds_to_the_slab_Å": {"Cl1–Nb(l)": [2.61], "Cl3–Nb(l)": [2.64]}, "own_bonds_Å": {"Cl1–Si2": 2.15, "Si2–Cl3": 2.12, "Si2–Cl4": 2.06, "Si2–Cl5": 2.05}, "bader_charge_e": -0.38, "bader_charges_e": {"Cl1": -0.77, "Si2": 2.6, "Cl3": -0.76, "Cl4": -0.74, "Cl5": -0.7}, "work_function_eV": {"the_layer_alone": 4.13, "with_it": 3.89}, "wavenumbers_cm-1": "16i 27 38 42 74 88 106 127 151 166 181 228 451 511 555", "structure_Å": "Cl1 0.00 0.00 3.95; Si2 0.32 -1.60 5.36; Cl3 -0.52 -3.37 4.55; Cl4 2.33 -1.92 5.64; Cl5 -0.61 -1.19 7.14; Nb(l) 1.28 -0.20 1.68; Nb(l) 0.48 -3.68 2.13"}}, "notes": ["SiCl4* has no energy on this layer, as no state was found in which both stay whole."], "doubts": ["Some of these results are doubtful; see the notes after them."], "notes_on_the_results": {"doubts": ["Cl* moves distant atoms of the slab or the layer by up to 1.36 Å, so its energy may include a change of the face itself.", "In rev-vdW-DF2 3 of 5 starts of Cl* didn't stay as they were. The lowest of those moved an atom of the surface by 1.6 Å, 0.02 eV below the given state, which may be short-lived.", "The top moves distant atoms of the slab or the layer by up to 0.77 Å, so its energy may include a change of the face itself.", "The layer itself may not last. In rev-vdW-DF2 a structure of it in which one of the slab's atoms left its site lay 1.15 eV lower, and was set aside."]}, "run_times": ["a search for a fragment's layers with the learned potential PET-MAD (117 atoms): 2,998 s on 16 vCPUs (AMD EPYC).", "anneals by molecular dynamics, and relaxations with a learned potential, and not DFT (113 atoms): 100 s on one shared H100.", "relaxations with a learned potential, and not DFT (113 atoms): 2 s on one shared H100.", "rev-vdW-DF2 relaxation of a slab in our DFT code, 5 runs (113 atoms): 220 to 386 s each on 16 vCPUs (AMD EPYC, Intel Xeon).", "rev-vdW-DF2 single point on a slab in our DFT code, with a search for lower electronic states, 6 runs (113 to 118 atoms): 52 to 1,480 s each on 16 vCPUs (AMD EPYC, Intel Xeon).", "a search for a fragment's poses with the learned potential PET-MAD (118 atoms): 1,600 s on 16 vCPUs (AMD EPYC).", "a search for a step's saddles with the learned potential PET-MAD, 2 runs (118 atoms): 2,791 to 4,558 s each on 16 vCPUs (Intel Xeon).", "rev-vdW-DF2 search for a saddle and its ends in our DFT code, with the learned potential PET-MAD choosing the steps (118 atoms): 3,105 s on 16 vCPUs (Intel Xeon).", "r²SCAN+rVV10 single point on a slab in our DFT code, with a search for lower electronic states, 3 runs (113 to 118 atoms): 215 to 347 s each on 16 vCPUs (AMD EPYC, Intel Xeon).", "optB88-vdW single point on a slab in our DFT code, with a search for lower electronic states, 3 runs (113 to 118 atoms): 78 to 264 s each on 16 vCPUs (AMD EPYC, Intel Xeon).", "RPBE single point on a slab in our DFT code, with a search for lower electronic states, 3 runs (113 to 118 atoms): 78 to 161 s each on 16 vCPUs (AMD EPYC, Intel Xeon).", "rev-vdW-DF2 force constants of an adsorbate by finite differences in our DFT code (118 atoms): 918 s on 16 vCPUs (Intel Xeon)."]}